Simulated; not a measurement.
{"formula": "LaNiAgSn2", "space_group": "P4/nmm", "property": "electric field gradients and quadrupole couplings", "method": {"name": "r²SCAN", "program": "our DFT code", "known_error": "In our tests on 74 crystals, 83 quadrupole couplings of various elements lay typically 10% from the measured ones, and within 25% four times in five, though small ones can be far off."}, "notes": ["The gradients are for atoms at rest. Vzz is the tensor's principal value of largest size. A coupling is the size of eQVzz/h, for the isotope's tabulated quadrupole moment Q (Stone, IAEA, INDC(NDS)-0833, 2021). A site's number counts its element's sites in the structure's order.", "Spin–orbit coupling is left out, which can move the gradients at and beside Sn. In our tests it moved some heavy elements' by next to nothing, and Bi's in Bi₂Se₃ by over half.", "The gradient at Ni is less sure than the known error says. In our repeats of gradients over 0.3 × 10²¹ V/m² that passed our other checks, our DFT code's and VASP's sizes differed by over a quarter at 17 of 48 sites of Ni and 12 of 44 of Ir, against 4% of all others."], "caution": "Some of these results are doubtful; see the notes after them.", "structure": {"origin_choice": 2, "cell": {"a": 4.541, "c": 10.727}, "sites": [["La", "2c", 0.25, 0.25, 0.2585], ["Ni", "2c", 0.25, 0.25, 0.6124], ["Ag", "2a", 0.75, 0.25, 0], ["Sn", "2b", 0.75, 0.25, 0.5], ["Sn", "2c", 0.25, 0.25, 0.8451]], "relaxed_in": "r²SCAN", "starting_structure": "a calculated one from the Open Quantum Materials Database"}, "values": {"sites": {"La": {"Vzz_1e21_V_per_m2": 4.86, "asymmetry": 0.0, "Vzz_axis": "along c (towards a neighbouring Ni)", "isotope": "139La", "quadrupole_coupling_size_MHz": 24.2, "highest_NQR_line_MHz": 5.19}, "Ni": {"Vzz_1e21_V_per_m2": -1.42, "asymmetry": 0.0, "isotope": "61Ni", "quadrupole_coupling_size_MHz": 5.57, "highest_NQR_line_MHz": 2.79}, "Ag": {"Vzz_1e21_V_per_m2": -3.74, "asymmetry": 0.0}, "Sn1": {"Vzz_1e21_V_per_m2": -11.7, "asymmetry": 0.0}, "Sn2": {"Vzz_1e21_V_per_m2": 0.7, "asymmetry": 0.0}}}, "ground_state": {"method": "r²SCAN", "program": "our DFT code", "energy_above_hull_meV_per_atom": 0, "magnetic_order": "none"}, "notes_on_the_results": {"notes": ["At Ni, Ag, Sn1 and Sn2, a coarser mesh of k-points may change the gradient by up to a quarter, or by 0.04 × 10²¹ V/m² where it is small."]}, "run_times": {"this_property": ["Our DFT code, r²SCAN single point with electric field gradients (10 atoms, 1,800 k-points): 19 s on 16 vCPUs (AMD EPYC).", "Our DFT code, r²SCAN single point with electric field gradients (10 atoms, 784 k-points): 41 s on 4 vCPUs (AMD EPYC).", "Together these used 7.8 vCPU-minutes."]}}